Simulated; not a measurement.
{"formula": "Y2AlGe2", "space_group": "P4/mbm", "property": "relaxed structure and formation energy", "method": {"name": "r²SCAN", "program": "dft", "known_error": "On alloys and other crystals with few anions or none in our tests, it missed measured formation enthalpies by 0.05 eV per atom and volumes by 1.5% on average. Its competing phases and elements may have used any of our builds. Put on one zero, their energies agreed within 0.13 meV per atom in nine of ten, but about one magnetic run in fifty ended in another state."}, "notes": ["A learned potential took the relaxation's first steps, and DFT finished it. No distortion of lower symmetry was looked for, except any that an order of spins or orbitals brings, so the crystal may be unstable against one.", "The hull is built from a list of measured and predicted phases of these elements, in the same method. Most of those were relaxed by a learned potential and then loosely by DFT, which in a few left the potential's cell as it was.", "In our tests the cohesive energies of 22 transition metals missed by 0.4 eV per atom on average, and a compound carries its elements' errors in proportion.", "The states at the Fermi level are averaged over about 0.1 eV.", "The formation energy is relative to hcp Y (ferromagnetic in r²SCAN, unlike the real metal; the moments lower that metal by about 40 meV per Y atom), fcc Al and diamond Ge."], "structure": {"cell": {"a": 6.98, "c": 4.327}, "sites": [["Y", "4g", 0.1771, 0.6771, 0], ["Al", "2b", 0, 0, 0.5], ["Ge", "4h", 0.3714, 0.8714, 0.5]], "relaxed_in": "r²SCAN", "before_relaxation": {"source": "a calculated one from the Alexandria database", "space_group": "P4/mbm", "cell": {"a": 7.019, "c": 4.353}, "sites": [["Y", "4g", 0.1768, 0.6768, 0], ["Al", "2b", 0, 0, 0.5], ["Ge", "4h", 0.3708, 0.8708, 0.5]]}}, "values": {"formation_energy_eV_per_atom": -0.801, "energy_above_hull_meV_per_atom": 24, "cohesive_energy_eV_per_atom": 4.72, "band_gap_eV": 0.0, "states_at_fermi_level_per_eV_per_atom": 0.38, "unenhanced_sommerfeld_coefficient_mJ_per_K2_per_mol_of_atoms": 0.91, "density_g_per_cm3": 5.51, "volume_Å3_per_atom": 21.08, "magnetic_order": "none", "dimensions_of_bonding": 3, "is_polar": false, "nearest_neighbours_Å": {"Ge–Ge": 2.54, "Al–Ge": 2.74, "Y–Ge": 2.89}, "neighbours": {"Y": "6 Ge (2 at 2.89 and 4 at 3.06 Å), 4 Al at 3.36 Å and 5 Y (1 at 3.50 and 4 at 3.64 Å)", "Al": "4 Ge at 2.74 Å and 8 Y at 3.36 Å", "Ge": "1 Ge at 2.54 Å, 2 Al at 2.74 Å and 6 Y (2 at 2.89 and 4 at 3.06 Å)"}, "lowest_mixture_of_other_formulas": [{"formula": "YAlGe", "space_group": "Cmcm", "share_of_atoms": 0.6, "formation_energy_eV_per_atom": -0.724, "structure_is_from": "the Materials Project"}, {"formula": "YGe", "space_group": "Cmcm", "share_of_atoms": 0.4, "formation_energy_eV_per_atom": -0.977, "structure_is_from": "the Materials Project"}], "energy_above_that_mixture_meV_per_atom": 24}, "notes_on_the_results": {"notes": ["Another structure of this formula, one built by analogy with a form of Y₂AlSi₂, in space group Immm, lies 18 meV per atom below the crystal. That structure has a formation energy of −0.819 eV per atom and 21.3 Å³ per atom, and is listed with 5 atoms in its primitive cell. On its own mesh of k-points, that structure's gap is zero in r²SCAN.", "The relaxed crystal is itself among the listed phases, one built by analogy.", "No lower state came from starting with parallel spins."]}, "run_times": {"relaxation_and_ground_state": ["The learned potential PET-MAD, first guess at the structure, which DFT may not use (10 atoms): 27 s on 4 vCPUs (Intel Xeon).", "r²SCAN single point, 5 runs (10 atoms): from 9 s (144 k-points, light settings) to 18 s (144 k-points, spin-polarised, light settings) on 4 vCPUs (Intel Xeon), summing to 75 s.", "r²SCAN relaxation (10 atoms, 180 k-points, 5 steps): 5 s on 16 vCPUs (AMD EPYC).", "r²SCAN single point with band energies (10 atoms, 192 k-points, bands at 128 k-points): 5 s on 16 vCPUs (AMD EPYC).", "Together these used 9.5 vCPU-minutes."]}}